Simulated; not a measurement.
{"formula": "PdPtF5", "space_group": "C2/c", "property": "lattice thermal conductivity", "of": {"temperature_K": 300}, "method": {"name": "harmonic phonons by finite displacements in r²SCAN", "program": "Our DFT code for the forces and phonopy 4.13 for the interpolation, with our own scripts for the force constants and sums", "known_error": "In our tests of r²SCAN, 11 of 136 crystals with a measured structure had an imaginary mode, and in 7 crystals whose lowest mode was at 20i to 73i cm⁻¹, VASP's lay within 9 cm⁻¹ of it."}, "notes": ["The electrons are smeared by 0.15 eV, which weakens any anomaly that comes from the Fermi surface.", "The k-points can move a metal's low modes far: in our tests a denser mesh raised one by half in one metal, and made a large imaginary one real in another.", "The spectrum is that of this magnetic state, and weak moments that the real metal lacks could hide an instability.", "Wavevectors q are in the reciprocal axes of the conventional cell. After ≡ comes the shortest equivalent one.", "The values leave out spin–orbit coupling.", "The remaining notes are on the crystal's structure and ground state.", "A non-collinear magnetic order, of which none was calculated, may be lower.", "Without a U, r²SCAN can turn an insulating oxide or halide with moments into a metal.", "r²SCAN can give a metal moments that are too large, or that the real one lacks, and can choose the wrong order."], "caution": "Some of these results are doubtful; see the notes after them.", "values": {"conductivity_W_per_m_K": null}, "structure": {"cell": {"a": 7.783, "b": 11.347, "c": 5.342, "beta": 109.68}, "sites": [["Pd", "4c", 0.25, 0.25, 0], ["Pt", "4e", 0, 0.0238, 0.25], ["F", "4e", 0, 0.7034, 0.25], ["F", "8f", 0.1803, 0.1486, 0.3019], ["F", "8f", 0.2052, 0.0871, 0.8084]], "relaxed_in": "r²SCAN", "starting_structure": "a calculated one from the Alexandria database"}, "ground_state": {"method": "r²SCAN", "program": "our DFT code", "energy_above_hull_meV_per_atom": 107, "magnetic_order": "antiferromagnetic"}, "notes_on_the_results": {"notes": ["No conductivity was calculated, since the Boltzmann equation needs every phonon to be real.", "The imaginary modes weren't calculated again with more k-points, although too few can make one where the bands are steep.", "There are imaginary modes at 3 of the 6 wavevectors that were calculated. The lowest calculated mode is 255i cm⁻¹ at the zone-boundary point q = (1, 0, 0) ≡ (0, 1, 0). It has 100% of its kinetic energy on F. F moves furthest. So in r²SCAN the crystal would distort at 0 K, but that functional can invent such a mode in a magnetic metal. In our test it gave a stable ferromagnet (hcp Co) a mode of about 250i cm⁻¹ in two codes, where PBEsol has a real one at 266 cm⁻¹."]}, "run_times": {"this_property": ["Our DFT code, r²SCAN single point, 108 runs (spin-polarised): from 42 s (28 atoms, 96 k-points) to 6.2 min (56 atoms, 48 k-points) on 16 vCPUs, summing to 4.8 h.", "phonopy, phonon spectrum and thermal properties from given force constants (14 atoms): 2 s on 4 vCPUs (Intel Xeon).", "phonopy, phonon density of states from given force constants (14 atoms): 2 s on 4 vCPUs (Intel Xeon).", "Together these used 76 vCPU-hours."]}}